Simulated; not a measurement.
{"formula": "ZnMn3O7·3H2O", "space_group": "R-3", "property": "orbital make-up of the electronic states", "method": {"name": "r²SCAN+U+rVV10 (U = 1.7 eV on Mn), with Löwdin's projections of the states", "program": "our DFT code", "known_error": "In our tests on eleven compounds of Cr to Ni, VASP's U, which acts on other orbitals than our DFT code's, gave the d states 1 to 9 points more of the valence edge, in one made the lowest empty state another band's, and moved the d states' centre up by up to 0.4 eV and the anion's p down by up to 0.6 in the five where those were compared, while another choice of orbitals often changes a share by 10 to 60% of itself."}, "notes": ["Our DFT code projects the states on free atoms' orbitals, made orthogonal by Löwdin's method, and our own script averages over energy, so counts and shares are approximate.", "A shell's centre is the mean energy of the middle 80% of its filled states, over all its element's atoms, and its marks are the means around their 10% and 90% points. Its count includes its share of the bonds, so a formally empty shell has one too.", "What a shell has below the lowest energy that is counted, as in the 2s bands of N, O and F, is left out, so its count can be short.", "In our tests against measurement (in arXiv:1505.05245 and arXiv:2007.11150), r²SCAN put the d states of Zn and Cd 1.6 to 3.2 eV too high.", "Energies are from the valence-band top, and states are counted down to −12 eV, or −17 for Zn 3d. A shell may have gaps between its marks, so its centre is a mean and needn't be a level. Weight in a distant band can pull a mark far out, and the centre too.", "The U lowers the filled states of the shell that it acts on and raises the empty ones, so these figures depend on its size.", "The shares of the highest filled and the lowest empty state are means over any states that are degenerate with them. Those within 0.3 eV can differ, since a flatter band nearby can outweigh that state.", "The rest of the states lies in shells that aren't named, such as most elements' outer s, or in no orbital, as between the atoms. Most metals' empty p shells aren't projected on, so their neighbours' counts and shares take in part of that weight.", "The remaining notes are on the crystal's structure and ground state.", "In our tests on oxides, the gap in r²SCAN with a U missed measured ones by 0.5 eV on average, and was about as often too wide as too narrow.", "r²SCAN+U+rVV10 can choose the wrong magnetic order, or give one to a crystal that really has none."], "caution": "The crystal's structure or ground state is in some doubt; see the notes after the results.", "structure": {"cell": {"a": 7.527, "c": 20.405}, "sites": [["Zn", "6c", 0, 0, 0.1015], ["Mn", "18f", 0.0514, 0.2435, 0.666], ["O", "6c", 0, 0, 0.2871], ["O", "18f", 0.0445, 0.2389, 0.3812], ["O", "18f", 0.0544, 0.2595, 0.9488], ["O", "18f", 0.0647, 0.2493, 0.1649], ["H", "18f", 0.0221, 0.7121, 0.5215], ["H", "18f", 0.0032, 0.7739, 0.7925]], "relaxed_in": "r²SCAN+U+rVV10 (U = 1.7 eV on Mn)", "starting_structure": "a measured one from the Crystallography Open Database"}, "values": {"filled_shells": {"Zn 3d": {"electrons_per_atom": 9.9, "centre_eV": -3.94, "lower_mark_eV": -5.4, "upper_mark_eV": -1.9}, "Mn 3d": {"electrons_per_atom": 4.8, "centre_eV": -3.94, "lower_mark_eV": -6.1, "upper_mark_eV": -1.4}, "O 2p": {"electrons_per_atom": 5.0, "centre_eV": -3.32, "lower_mark_eV": -6.6, "upper_mark_eV": -0.9}, "H 1s": {"electrons_per_atom": 0.4, "centre_eV": -7.12, "lower_mark_eV": -7.9, "upper_mark_eV": -4.2}}, "shares_within_0.3_eV_of_the_valence_band_top_percent": {"O 2p": 74, "Mn 3d": 16, "Zn 3d": 8, "the rest": 2}, "shares_within_0.3_eV_of_the_conduction_band_bottom_percent": {"Mn 3d": 53, "O 2p": 39, "the rest": 8}, "shares_of_the_highest_filled_state_percent": {"O 2p": 74, "Mn 3d": 15, "Zn 3d": 9, "the rest": 2}, "shares_of_the_lowest_empty_state_percent": {"Mn 3d": 54, "O 2p": 36, "H 1s": 1, "the rest": 9}, "other_spins_edge_below_the_valence_band_top_eV": 0.42, "other_spins_edge_above_the_conduction_band_bottom_eV": 0.4, "top_and_bottom_have_opposite_spins": false}, "ground_state": {"method": "r²SCAN+U+rVV10", "program": "our DFT code", "energy_above_hull_meV_per_atom": 0, "magnetic_order": "ferromagnetic", "kind_of_order_is_decided_in_this_method": false}, "notes_on_the_results": {"notes": ["The remaining notes are on the crystal's structure and ground state.", "The magnetic order is undecided, since the lowest states are too close to rank with confidence.", "The gap depends on the order: in r²SCAN+U+rVV10 and on the same k-points, another state, with opposed spins and no net moment, has a gap that is 0.07 eV wider."]}, "run_times": {"this_property": ["Our DFT code, r²SCAN+U+rVV10 single point with density of states (40 atoms, 4×4×4 k-mesh, 9×9×9 k-mesh for the density of states, spin-polarised): 2.0 min on 16 vCPUs (AMD EPYC)."]}}